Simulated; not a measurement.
{"formula": "Nb2RhAu", "space_group": "P4/mmm", "property": "Mössbauer parameters", "of": {"nucleus": "197Au"}, "method": {"name": "r²SCAN", "program": "dft", "known_error": "Those of linear gold(I) were 11 to 38% too small, and those of square-planar gold(III) up to 1.9 mm/s off, most of all where the measured one is near zero."}, "notes": ["Spin–orbit coupling is left out, which can move the gradients at and beside Au. In our tests it moved some heavy elements' by next to nothing, and Bi's in Bi₂Se₃ by over half.", "The line was fitted to shifts from −1.47 to +2.45 mm/s, so one outside that range may be further off."], "values": {"sites": {"Au": {"isomer_shift_mm_per_s": null, "quadrupole_splitting_mm_per_s": -0.87, "Vzz_1e21_V_per_m2": -8.17, "asymmetry": 0, "Vzz_axis": "along c"}}}, "structure": {"cell": {"a": 3.979, "c": 4.122}, "sites": [["Nb", "2e", 0, 0.5, 0.5], ["Rh", "1a", 0, 0, 0], ["Au", "1c", 0.5, 0.5, 0]], "relaxed_in": "r²SCAN", "starting_structure": "a calculated one from the Alexandria database"}, "ground_state": {"method": "r²SCAN", "program": "dft", "energy_above_hull_meV_per_atom": 1, "magnetic_order": "none"}, "notes_on_the_results": {"notes": ["The parameters are for atoms at rest. Velocities are for the γ ray of 77.3 keV. The splitting has the sign of eQVzz, for the ground level's tabulated quadrupole moment Q of +547 mb (Stone, IAEA, INDC(NDS)-0833, 2021).", "At Au the isomer shift comes out as +4.50 mm/s.", "By Löwdin's projections in the DFT code, Au's d orbitals hold 9.44 electrons, and dxy + dx²−y² − (dxz + dyz)/2 − dz² is +0.03, with z along the axis of Vzz. These counts move charge from anions to cations, so they compare only between sites with like neighbours, and to about 0.03 electron. A positive imbalance makes Vzz more positive, but uneven p orbitals, which aren't counted, often outweigh it.", "The isomer shift is against a source in Pt, from the density at the nucleus by a straight line that is fitted to the measured shifts of 12 sites. It misses those by nearly a fifth of their range, so the shift isn't given as a value."]}, "run_times": {"this_property": ["r²SCAN single point with electric field gradients (4 atoms, 14,896 k-points): 2.0 min on 4 vCPUs (Intel Xeon).", "r²SCAN single point with electric field gradients on a coarser k-mesh as a check (4 atoms, 5,850 k-points): 58 s on 4 vCPUs (Intel Xeon).", "r²SCAN single point (4 atoms, 3,168 k-points): 18 s on 4 vCPUs (AMD EPYC).", "Together these used 13 vCPU-minutes."]}}